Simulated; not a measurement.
{"formula": "Ba2Au4Ge3Sb", "space_group": "P-4m2", "property": "electric field gradients and quadrupole couplings", "method": {"name": "r²SCAN", "program": "dft", "known_error": "These runs use's own PAW data, which differ from the ground state's."}, "notes": ["The gradients are for atoms at rest. Vzz is the tensor's principal value of largest size. A coupling is the size of eQVzz/h, for the isotope's tabulated quadrupole moment Q (Stone, IAEA, INDC(NDS)-0833, 2021). A site's number counts its element's sites in the structure's order.", "Spin–orbit coupling is left out, which can move the gradients at and beside Au and Sb. In our tests it moved some heavy elements' by next to nothing, and Bi's in Bi₂Se₃ by over half."], "caution": "Some of these results are doubtful; see the notes after them.", "structure": {"cell": {"a": 4.688, "c": 10.833}, "sites": [["Ba", "2g", 0, 0.5, 0.241], ["Au", "1a", 0, 0, 0], ["Au", "1b", 0.5, 0.5, 0], ["Au", "2g", 0, 0.5, 0.6395], ["Ge", "1c", 0.5, 0.5, 0.5], ["Ge", "2g", 0, 0.5, 0.8791], ["Sb", "1d", 0, 0, 0.5]], "relaxed_in": "r²SCAN", "starting_structure": "a calculated one from the Alexandria database"}, "values": {"sites": {"Ba": {"Vzz_1e21_V_per_m2": 2.39, "asymmetry": 0.34, "isotope": "137Ba", "quadrupole_coupling_size_MHz": 13.6, "highest_NQR_line_MHz": 6.94}, "Au1": {"Vzz_1e21_V_per_m2": -2.42, "asymmetry": 0.0, "Vzz_axis": "along c", "isotope": "197Au", "quadrupole_coupling_size_MHz": 32.0, "highest_NQR_line_MHz": 16.0}, "Au2": {"Vzz_1e21_V_per_m2": -3.05, "asymmetry": 0.0, "Vzz_axis": "along c", "isotope": "197Au", "quadrupole_coupling_size_MHz": 40.4, "highest_NQR_line_MHz": 20.2}, "Au3": {"Vzz_1e21_V_per_m2": -7.5, "asymmetry": 0.49, "Vzz_axis": "along c (towards a neighbouring Ge)", "isotope": "197Au", "quadrupole_coupling_size_MHz": 99.3, "highest_NQR_line_MHz": 51.6}, "Ge1": {"Vzz_1e21_V_per_m2": -11.9, "asymmetry": 0.0, "isotope": "73Ge", "quadrupole_coupling_size_MHz": 56.4, "highest_NQR_line_MHz": 9.4}, "Ge2": {"Vzz_1e21_V_per_m2": -0.91, "asymmetry": 0.69, "isotope": "73Ge", "quadrupole_coupling_size_MHz": 4.33, "highest_NQR_line_MHz": 0.694}, "Sb": {"Vzz_1e21_V_per_m2": -14.1, "asymmetry": 0.0, "isotope": "121Sb", "quadrupole_coupling_size_MHz": 186, "highest_NQR_line_MHz": 55.7}}}, "ground_state": {"method": "r²SCAN", "program": "dft", "energy_above_hull_meV_per_atom": 70, "magnetic_order": "none"}, "notes_on_the_results": {"notes": ["At Au1, a coarser mesh of k-points changes the gradient by 9%.", "By Löwdin's projections in the DFT code, Au1's d orbitals hold 9.61 electrons, and dxy + dx²−y² − (dxz + dyz)/2 − dz² is +0.01, with z along the axis of Vzz; Au2's d orbitals hold 9.61 electrons, and dxy + dx²−y² − (dxz + dyz)/2 − dz² is 0.00, with z along the axis of Vzz; Au3's d orbitals hold 9.59 electrons, and dxy + dx²−y² − (dxz + dyz)/2 − dz² is +0.01, with z along the axis of Vzz. These counts move charge from anions to cations, so they compare only between sites with like neighbours, and to about 0.03 electron. A positive imbalance makes Vzz more positive, but uneven p orbitals, which aren't counted, often outweigh it.", "The gradient at Au1, Au2 and Au3 is less sure than the known error says. Those of linear gold(I) were 11 to 38% too small, and those of square-planar gold(III) up to 1.9 mm/s off, most of all where the measured one is near zero.", "At Ba, Ge1, Ge2 and Sb, a coarser mesh of k-points may change the gradient by up to a quarter, or by 0.04 × 10²¹ V/m² where it is small."]}, "run_times": {"this_property": ["r²SCAN single point with electric field gradients (10 atoms, 1,620 k-points): 2.5 min on 4 vCPUs (Intel Xeon).", "r²SCAN single point with electric field gradients on a coarser k-mesh as a check (10 atoms, 768 k-points): 61 s on 4 vCPUs (Intel Xeon).", "r²SCAN single point (10 atoms, 384 k-points): 51 s on 4 vCPUs (AMD EPYC).", "Together these used 18 vCPU-minutes."]}}